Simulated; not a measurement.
{"formula": "C2F4", "space_group": "P2_1/c", "property": "spin–orbit splittings at the band edges", "method": {"name": "r²SCAN with spin–orbit coupling", "program": "dft", "known_error": "In our tests on 11 semiconductors with no atom heavier than tellurium, r²SCAN's split-off energies were typically 5% under the measured ones (in Carrier and Wei, arXiv:cond-mat/0403409), while its gaps are usually too narrow, and its spin splittings have had only one test against measurement (Sakano et al., arXiv:1205.3005)."}, "notes": ["The bands, and so the gap, were made self-consistent with spin–orbit coupling, with no atom moved.", "The crystal has an inversion, which with time reversal keeps every level twofold, so no band's spins are split.", "The remaining notes are on the crystal's structure and ground state.", "In a crystal of molecules, the gap in r²SCAN+rVV10 was typically 35 to 45% narrower than by G₀W₀ in our tests."], "values": {"r²SCAN_gap_without_the_coupling_eV": 5.56, "r²SCAN_gap_with_the_coupling_eV": 5.56, "valence_top_at": "Γ", "conduction_bottom_at": "Γ", "valence_spin_splitting_meV": 0, "valence_spin_splitting_coefficient_α_eV_Å": 0, "conduction_spin_splitting_meV": 0, "conduction_spin_splitting_coefficient_α_eV_Å": 0}, "structure": {"cell": {"a": 4.345, "b": 5.9, "c": 6.163, "beta": 117.75}, "sites": [["C", "4e", 0.1196, 0.0299, 0.1107], ["F", "4e", 0.0987, 0.5178, 0.8121], ["F", "4e", 0.4017, 0.1445, 0.1523]], "relaxed_in": "r²SCAN+rVV10", "starting_structure": "a calculated one from the Materials Cloud three-dimensional crystals database, as copied in the data set Massive Atomic Diversity"}, "ground_state": {"method": "r²SCAN+rVV10", "program": "dft", "energy_above_hull_meV_per_atom": 428, "magnetic_order": "none"}, "notes_on_the_results": {"notes": ["Without the coupling, neither edge is a threefold level that lies clear of the other bands, so no split-off energy is given.", "The remaining notes are on the crystal's structure and ground state.", "Another structure of this formula, one from the Materials Project in space group P-1, made of separate C₃F₆ molecules, lies 155 meV per atom below the crystal."]}, "run_times": {"this_property": ["r²SCAN single point, 2 runs (12 atoms): 4 s (72 k-points) and 9 s (280 k-points) on 4 vCPUs (AMD EPYC).", "r²SCAN single point with band energies (12 atoms, 72 k-points, bands at 126 k-points): 3 s on 16 vCPUs (AMD EPYC).", "r²SCAN single point with band energies (12 atoms, 72 k-points, bands at 5 k-points): 4 s on 4 vCPUs (AMD EPYC).", "r²SCAN+SOC single point with band energies (12 atoms, 72 k-points, with a search for the band edges): 36 s on 16 vCPUs (AMD EPYC).", "Together these used 12 vCPU-minutes."]}}